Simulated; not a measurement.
{"formula": "LaYTe3", "space_group": "Cmcm", "property": "self-trapping of a carrier as a small polaron", "of": {"carrier": "electron"}, "method": {"name": "r²SCAN+rVV10 supercell at one k-point, searched from several distortions in PBEsol, with the carrier's self-interaction avoided by taking its energy from an orbital of the distorted, neutral cell and its forces from a run with a twentieth of it", "program": "VASP 6.6.1, with our DFT code for the permittivities", "known_error": "In 34 cases in oxides and halides, of which only three were free holes, it agreed with measurement on whether a carrier traps itself."}, "notes": ["The values leave out spin–orbit coupling.", "The remaining notes are on the crystal's structure and ground state.", "With spin–orbit coupling a gap in r²SCAN+rVV10 is usually too narrow, so it needn't be nearer the real one than the gap without."], "caution": "The crystal's structure or ground state is in some doubt; see the notes after the results.", "values": {"trapping_energy_eV": 0.0}, "structure": {"cell": {"a": 4.362, "b": 14.216, "c": 10.85}, "sites": [["La", "4c", 0, 0.25, 0.25], ["Y", "4a", 0, 0, 0], ["Te", "4c", 0, 0.9134, 0.25], ["Te", "8f", 0, 0.3549, 0.562]], "relaxed_in": "r²SCAN+rVV10", "starting_structure": "a calculated one from the Alexandria database"}, "ground_state": {"method": "r²SCAN+rVV10", "program": "our DFT code", "energy_above_hull_meV_per_atom": 5, "magnetic_order": "none"}, "notes_on_the_results": {"notes": ["The supercell has 50 atoms, and its images lie 10.9 Å apart. In that cell, at one mean-value k-point, away from Γ, VASP relaxed two starting distortions with PBEsol, in which none bound the electron, and then the likeliest of them with r²SCAN+rVV10. In r²SCAN+rVV10, at that k-point, the undistorted cell's lowest empty orbital is 43% on Y, 41% on La and 16% on Te, counting only what lies within spheres about the atoms, which would miss much of it if it is s-like.", "No self-trapped electron was found. From the likeliest starting structure it spread too far to count as localised in both functionals, even when the forces that it exerts on the atoms were artificially increased. So the trapping energy is given as 0. A large polaron, wider than the cell, isn't ruled out.", "A starting distortion around a single atom was calculated for Y and La, and for no other element. Much of the conduction-band bottom lies on La, whose 4f levels r²SCAN+rVV10 puts too low, so the result is less certain than usual.", "The remaining notes are on the crystal's structure and ground state.", "In r²SCAN+rVV10, a gap as narrow as this crystal's is often half the real one, or less."]}, "run_times": {"this_property": ["Our DFT code, r²SCAN single point, 2 runs (10 atoms): 12 s (48 k-points) and 18 s (108 k-points) on 4 vCPUs (AMD EPYC).", "Our DFT code, r²SCAN single point with band energies (10 atoms, 80 k-points, bands at 102 k-points): 14 s on 16 vCPUs (AMD EPYC).", "Our DFT code, r²SCAN single point with band energies (10 atoms, 80 k-points, bands at 19 k-points): 16 s on 4 vCPUs (AMD EPYC).", "Our DFT code, r²SCAN DFPT Γ-point phonons, permittivity and Born charges with their ground state (10 atoms, 108 k-points, further k-points of its own for the field's response): 1.9 min on 16 vCPUs (AMD EPYC)."]}}